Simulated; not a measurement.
{"formula": "Y6AsP2Te3", "space_group": "C2/m", "property": "Bader charges", "method": {"name": "r²SCAN+rVV10, with Bader's analysis of the density", "program": "our DFT code", "known_error": "In our tests on over 100 crystals, our DFT code's and VASP's mean charges of an element differed by 0.01 e in the median, and by about 0.3 e at most, in perchlorates, where our DFT code's match a calculation with all the electrons."}, "notes": ["A Bader charge is not an oxidation state: in a salt it's usually smaller, and in an alloy it also counts how the atoms share the space.", "Our own script averages the atoms' charges, and gives any maximum of the density on a bond between two like atoms of a non-metal or metalloid to those atoms.", "Electrons between the atoms, as in an electride, count as an atom's unless the density has a maximum there.", "The values leave out spin–orbit coupling."], "values": {"mean_charges_e": {"Y": 1.74, "As": -1.99, "P": -2.1, "Te": -1.42}, "mean_basin_volumes_Å3": {"Y": 16.1, "As": 33.5, "P": 31.8, "Te": 39.5}}, "structure": {"cell": {"a": 7.163, "b": 12.401, "c": 7.423, "beta": 108.79}, "sites": [["Y", "4i", 0.2683, 0, 0.7877], ["Y", "8j", 0.241, 0.1695, 0.2133], ["As", "2a", 0, 0, 0], ["P", "4g", 0, 0.3331, 0], ["Te", "2d", 0, 0.5, 0.5], ["Te", "4h", 0, 0.165, 0.5]], "relaxed_in": "r²SCAN+rVV10", "starting_structure": "a calculated one from the Alexandria database"}, "ground_state": {"method": "r²SCAN+rVV10", "program": "our DFT code", "energy_above_hull_meV_per_atom": 15, "magnetic_order": "none"}, "run_times": {"this_property": ["Our DFT code, r²SCAN+rVV10 single point with Bader charges (12 atoms, 288 k-points): 18 s on 16 vCPUs (AMD EPYC)."]}}